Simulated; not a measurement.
{"formula": "C14H19N", "space_group": "P-1", "property": "electric field gradients and quadrupole couplings", "method": {"name": "r²SCAN+rVV10", "program": "dft", "known_error": "In our tests on 74 crystals, 83 quadrupole couplings of various elements lay typically 10% from the measured ones, and within 25% four times in five, though small ones can be far off."}, "notes": ["The gradients are for atoms at rest. Vzz is the tensor's principal value of largest size. A coupling is the size of eQVzz/h, for the isotope's tabulated quadrupole moment Q (Stone, IAEA, INDC(NDS)-0833, 2021). A site's number counts its element's sites in the structure's order.", "Our tests had no ²H, and no ¹⁴N in a molecule. Where water or a CH₃, NH₃ or NH₄ group turns, a measured coupling is an average, and can be far smaller.", "The remaining notes are on the crystal's structure and ground state.", "In a crystal of molecules, the gap in r²SCAN+rVV10 was typically 35 to 45% narrower than by G₀W₀ in our tests."], "caution": "Some of these results are doubtful; see the notes after them.", "values": {"sites": {"C1": {"Vzz_1e21_V_per_m2": -0.26, "asymmetry": 0.54}, "C2": {"Vzz_1e21_V_per_m2": -0.43, "asymmetry": 0.88}, "C3": {"Vzz_1e21_V_per_m2": 1.74, "asymmetry": 0.36}, "C4": {"Vzz_1e21_V_per_m2": 2.3, "asymmetry": 0.3}, "C5": {"Vzz_1e21_V_per_m2": -0.23, "asymmetry": 1.0}, "C6": {"Vzz_1e21_V_per_m2": -0.29, "asymmetry": 0.45}, "C7": {"Vzz_1e21_V_per_m2": -0.45, "asymmetry": 0.6}, "C8": {"Vzz_1e21_V_per_m2": -0.71, "asymmetry": 0.84}, "C9": {"Vzz_1e21_V_per_m2": 2.79, "asymmetry": 0.19}, "C10": {"Vzz_1e21_V_per_m2": 3.04, "asymmetry": 0.26}, "C11": {"Vzz_1e21_V_per_m2": 2.92, "asymmetry": 0.17}, "C12": {"Vzz_1e21_V_per_m2": 3.14, "asymmetry": 0.03}, "C13": {"Vzz_1e21_V_per_m2": 2.73, "asymmetry": 0.22}, "C14": {"Vzz_1e21_V_per_m2": 2.87, "asymmetry": 0.12}, "H1": {"Vzz_1e21_V_per_m2": 2.77, "asymmetry": 0.02, "isotope": "2H", "quadrupole_coupling_size_MHz": 0.191, "highest_NQR_line_MHz": 0.144}, "H2": {"Vzz_1e21_V_per_m2": 2.52, "asymmetry": 0.03, "isotope": "2H", "quadrupole_coupling_size_MHz": 0.174, "highest_NQR_line_MHz": 0.132}, "H3": {"Vzz_1e21_V_per_m2": 2.74, "asymmetry": 0.02, "isotope": "2H", "quadrupole_coupling_size_MHz": 0.189, "highest_NQR_line_MHz": 0.143}, "H4": {"Vzz_1e21_V_per_m2": 3.61, "asymmetry": 0.16, "isotope": "2H", "quadrupole_coupling_size_MHz": 0.249, "highest_NQR_line_MHz": 0.197}, "H5": {"Vzz_1e21_V_per_m2": 2.71, "asymmetry": 0.02, "isotope": "2H", "quadrupole_coupling_size_MHz": 0.187, "highest_NQR_line_MHz": 0.141}, "H6": {"Vzz_1e21_V_per_m2": 2.87, "asymmetry": 0.07, "isotope": "2H", "quadrupole_coupling_size_MHz": 0.199, "highest_NQR_line_MHz": 0.152}, "H7": {"Vzz_1e21_V_per_m2": 2.74, "asymmetry": 0.01, "isotope": "2H", "quadrupole_coupling_size_MHz": 0.19, "highest_NQR_line_MHz": 0.143}, "H8": {"Vzz_1e21_V_per_m2": 2.74, "asymmetry": 0.01, "isotope": "2H", "quadrupole_coupling_size_MHz": 0.19, "highest_NQR_line_MHz": 0.143}, "H9": {"Vzz_1e21_V_per_m2": 2.74, "asymmetry": 0.0, "isotope": "2H", "quadrupole_coupling_size_MHz": 0.189, "highest_NQR_line_MHz": 0.142}, "H10": {"Vzz_1e21_V_per_m2": 2.73, "asymmetry": 0.03, "isotope": "2H", "quadrupole_coupling_size_MHz": 0.188, "highest_NQR_line_MHz": 0.143}, "H11": {"Vzz_1e21_V_per_m2": 2.76, "asymmetry": 0.03, "isotope": "2H", "quadrupole_coupling_size_MHz": 0.191, "highest_NQR_line_MHz": 0.144}, "H12": {"Vzz_1e21_V_per_m2": 2.74, "asymmetry": 0.07, "isotope": "2H", "quadrupole_coupling_size_MHz": 0.19, "highest_NQR_line_MHz": 0.145}, "H13": {"Vzz_1e21_V_per_m2": 2.67, "asymmetry": 0.05, "isotope": "2H", "quadrupole_coupling_size_MHz": 0.184, "highest_NQR_line_MHz": 0.14}, "H14": {"Vzz_1e21_V_per_m2": 2.75, "asymmetry": 0.02, "isotope": "2H", "quadrupole_coupling_size_MHz": 0.19, "highest_NQR_line_MHz": 0.144}, "H15": {"Vzz_1e21_V_per_m2": 2.9, "asymmetry": 0.06, "isotope": "2H", "quadrupole_coupling_size_MHz": 0.2, "highest_NQR_line_MHz": 0.153}, "H16": {"Vzz_1e21_V_per_m2": 2.75, "asymmetry": 0.01, "isotope": "2H", "quadrupole_coupling_size_MHz": 0.19, "highest_NQR_line_MHz": 0.143}, "H17": {"Vzz_1e21_V_per_m2": 2.76, "asymmetry": 0.04, "isotope": "2H", "quadrupole_coupling_size_MHz": 0.191, "highest_NQR_line_MHz": 0.145}, "H18": {"Vzz_1e21_V_per_m2": 2.89, "asymmetry": 0.06, "isotope": "2H", "quadrupole_coupling_size_MHz": 0.2, "highest_NQR_line_MHz": 0.153}, "H19": {"Vzz_1e21_V_per_m2": 2.86, "asymmetry": 0.05, "isotope": "2H", "quadrupole_coupling_size_MHz": 0.198, "highest_NQR_line_MHz": 0.151}, "N": {"Vzz_1e21_V_per_m2": -10.7, "asymmetry": 0.18, "Vzz_axis": "at 69° to the line to its nearest atom, an H", "isotope": "14N", "quadrupole_coupling_size_MHz": 5.29, "highest_NQR_line_MHz": 4.21}}}, "structure": {"cell": {"a": 5.813, "b": 8.795, "c": 10.46, "alpha": 84.93, "beta": 82.47, "gamma": 80.16}, "sites": [["C", "2i", 0.0179, 0.0883, 0.1444], ["C", "2i", 0.0824, 0.5856, 0.7956], ["C", "2i", 0.0958, 0.7152, 0.5645], ["C", "2i", 0.1366, 0.1514, 0.2463], ["C", "2i", 0.1632, 0.3192, 0.206], ["C", "2i", 0.2051, 0.6444, 0.8983], ["C", "2i", 0.2223, 0.8159, 0.8717], ["C", "2i", 0.2227, 0.5977, 0.6598], ["C", "2i", 0.2359, 0.6936, 0.3268], ["C", "2i", 0.2634, 0.7445, 0.4452], ["C", "2i", 0.3945, 0.717, 0.2178], ["C", "2i", 0.3881, 0.1554, 0.6558], ["C", "2i", 0.4178, 0.207, 0.7739], ["C", "2i", 0.4538, 0.82, 0.4528], ["H", "2i", 0.0036, 0.967, 0.1713], ["H", "2i", 0.0461, 0.337, 0.4665], ["H", "2i", 0.0687, 0.4641, 0.8224], ["H", "2i", 0.0974, 0.069, 0.4361], ["H", "2i", 0.1035, 0.6263, 0.993], ["H", "2i", 0.0874, 0.6361, 0.32], ["H", "2i", 0.1328, 0.0905, 0.0524], ["H", "2i", 0.2632, 0.3643, 0.2716], ["H", "2i", 0.2622, 0.3254, 0.1095], ["H", "2i", 0.2611, 0.4856, 0.6172], ["H", "2i", 0.3011, 0.8576, 0.9487], ["H", "2i", 0.2436, 0.0939, 0.6488], ["H", "2i", 0.3097, 0.081, 0.2518], ["H", "2i", 0.3396, 0.8322, 0.7825], ["H", "2i", 0.2953, 0.187, 0.859], ["H", "2i", 0.38, 0.5755, 0.9024], ["H", "2i", 0.3936, 0.63, 0.6675], ["H", "2i", 0.3697, 0.6766, 0.1263], ["H", "2i", 0.4759, 0.8608, 0.5447], ["N", "2i", 0.0031, 0.8613, 0.6248]], "relaxed_in": "r²SCAN+rVV10", "starting_structure": "a measured one from the Crystallography Open Database"}, "ground_state": {"method": "r²SCAN+rVV10", "program": "dft", "energy_above_hull_meV_per_atom": 105, "magnetic_order": "none"}, "notes_on_the_results": {"notes": ["By Löwdin's projections, N's p orbital along the axis of Vzz holds 1.74 electrons, and the two across it 1.18 each on average. These counts move charge from anions to cations, so they compare only between sites with like neighbours, and to about 0.03 electron. In our tests such counts followed large changes of a gradient, but not always those of about 10%.", "Where the asymmetry is near 1, Vzz's sign and axis say little.", "The remaining notes are on the crystal's structure and ground state.", "Its volume ends 6% smaller than in the measured structure from which it began. The calculation leaves out thermal and zero-point expansion."]}, "run_times": {"this_property": ["r²SCAN+rVV10 single point with electric field gradients (68 atoms, 84 k-points): 18 s on 16 vCPUs (AMD EPYC).", "r²SCAN+rVV10 single point (68 atoms, 84 k-points): 32 s on 16 vCPUs (AMD EPYC).", "Together these used 13 vCPU-minutes."]}}